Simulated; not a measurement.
{"series": "Core levels after adsorption of butyl compounds, BuX, on bare Co(0001)", "what_changes": "the head group X", "about": "These values are gathered from the members' own records, and the series may have further members that aren't given here. A pair of members is compared in the methods that have both. The methods disagree on it if two put it in opposite orders, each by more than any stated margin, and it's otherwise too close to tell if one is within that margin. Signs are counted likewise. A percentage is null where the mean size is within the margin. Agreement between methods doesn't show that they're right.", "quantities": [{"quantity": "shift of the named atom's line from the free molecule's, in eV", "methods_and_checks": ["Plane-wave PAW DFT in VASP 6.6.1, as the difference of total energies with and without a core hole, corrected on a surface for the hole's periodic images. Each functional takes the same structure, which r²SCAN+rVV10 in our DFT code relaxed, mostly from a learned potential's proposal. Each element's binding energies are tied to one measured line, so the functionals' agreement on their size shows little, and it's their changes between members that test them. The runs have a frozen core, and on our test molecules r²SCAN's 2p shifts of Al, Si, P and S were on average 6 to 7% larger than all-electron PySCF's, by up to 0.6 eV, and some metals' were off by as large a share or more. A small shift whose initial- and final-state parts nearly cancel can be off by a larger one. A member with unlike atoms of an element gives the sort that its note names. Unless the quantity names an element, that atom can be of another element from one member to the next, as the one that binds comes first. Outside metals each face has its own zero, its vacuum level, so a change of binding energy between faces includes that of their potentials, and spectra wouldn't show it as it stands. Members can differ in their site and coverage, and their own records have the known errors."], "members": [{"member": "BuNH2", "note": "1s of N in BuNH2, bonded to 2 H and C, and to Co of the surface; counted from free BuNH2's N bonded to 2 H and C; its sort is unchecked against measurements", "r²SCAN": -0.12, "RPBE": -0.23, "PBEsol": -0.02}, {"member": "BuOH", "note": "1s of O in BuOH, bonded to H and C, and to Co of the surface; counted from free BuOH's O bonded to H and C; its sort is unchecked against measurements", "r²SCAN": -0.6, "RPBE": -0.78, "PBEsol": -0.57}, {"member": "BuSH", "note": "2p3/2 of S in BuSH, bonded to H and C, and to 2 Co of the surface; counted from free BuSH's S bonded to H and C; its sort is unchecked against measurements", "r²SCAN": -0.2, "RPBE": -0.45, "PBEsol": -0.21}], "agreement": {"margin": 0.1, "all methods": {"on_each_member's_sign": {"agree": 2, "disagree": 0, "too_close_to_tell": 1}, "on_each_pair's_order": {"agree": 2, "disagree": 0, "too_close_to_tell": 1}}, "RPBE against r²SCAN": {"on_each_member's_sign": {"agree": 3, "disagree": 0}, "on_each_pair's_order": {"agree": 2, "disagree": 0, "too_close_to_tell": 1}, "mean_difference": -0.18, "mean_absolute_difference_as_percent_of_the_mean_size": 58.7, "mean_absolute_difference_in_changes_between_members_as_percent_of_their_mean_size": 29.2}, "PBEsol against r²SCAN": {"on_each_member's_sign": {"agree": 2, "disagree": 0, "too_close_to_tell": 1}, "on_each_pair's_order": {"agree": 2, "disagree": 0, "too_close_to_tell": 1}, "mean_difference": 0.04, "mean_absolute_difference_as_percent_of_the_mean_size": 15.2, "mean_absolute_difference_in_changes_between_members_as_percent_of_their_mean_size": 22.9}}}, {"quantity": "C 1s binding energy from the Fermi level, in eV", "methods_and_checks": ["Plane-wave PAW DFT in VASP 6.6.1, as the difference of total energies with and without a core hole, corrected on a surface for the hole's periodic images. Each functional takes the same structure, which r²SCAN+rVV10 in our DFT code relaxed, mostly from a learned potential's proposal. Each element's binding energies are tied to one measured line, so the functionals' agreement on their size shows little, and it's their changes between members that test them. The runs have a frozen core, and on our test molecules r²SCAN's 2p shifts of Al, Si, P and S were on average 6 to 7% larger than all-electron PySCF's, by up to 0.6 eV, and some metals' were off by as large a share or more. A small shift whose initial- and final-state parts nearly cancel can be off by a larger one. A member with unlike atoms of an element gives the sort that its note names. Unless the quantity names an element, that atom can be of another element from one member to the next, as the one that binds comes first. Outside metals each face has its own zero, its vacuum level, so a change of binding energy between faces includes that of their potentials, and spectra wouldn't show it as it stands. Members can differ in their site and coverage, and their own records have the known errors."], "members": [{"member": "BuNH2", "note": "1s of C in BuNH2, bonded to 2 H, N and C; its own record has a doubt; its sort is unchecked against measurements. With a hole in every cell the work function is under 2 eV, so the species probably draws too many electrons.", "r²SCAN": 285.92, "RPBE": 285.97, "PBEsol": 285.89}, {"member": "BuOH", "note": "1s of C in BuOH, bonded to 2 H, O and C; its sort is unchecked against measurements", "r²SCAN": 286.46, "RPBE": 286.43, "PBEsol": 286.35}, {"member": "BuSH", "note": "1s of C in BuSH, bonded to 2 H, C and S; its sort is unchecked against measurements", "r²SCAN": 285.08, "RPBE": 285.01, "PBEsol": 285.01}], "agreement": {"margin": 0.1, "all methods": {"on_each_member's_sign": {"agree": 3, "disagree": 0}, "on_each_pair's_order": {"agree": 3, "disagree": 0}}, "RPBE against r²SCAN": {"on_each_member's_sign": {"agree": 3, "disagree": 0}, "on_each_pair's_order": {"agree": 3, "disagree": 0}, "mean_difference": -0.0167, "mean_absolute_difference_as_percent_of_the_mean_size": 0.0, "mean_absolute_difference_in_changes_between_members_as_percent_of_their_mean_size": 8.7}, "PBEsol against r²SCAN": {"on_each_member's_sign": {"agree": 3, "disagree": 0}, "on_each_pair's_order": {"agree": 3, "disagree": 0}, "mean_difference": -0.07, "mean_absolute_difference_as_percent_of_the_mean_size": 0.0, "mean_absolute_difference_in_changes_between_members_as_percent_of_their_mean_size": 5.8}}}, {"quantity": "shift from the substrate's own line, of a surface atom that the species has changed, in eV", "methods_and_checks": ["Plane-wave PAW DFT in VASP 6.6.1, as the difference of total energies with and without a core hole, corrected on a surface for the hole's periodic images. Each functional takes the same structure, which r²SCAN+rVV10 in our DFT code relaxed, mostly from a learned potential's proposal. Each element's binding energies are tied to one measured line, so the functionals' agreement on their size shows little, and it's their changes between members that test them. The runs have a frozen core, and on our test molecules r²SCAN's 2p shifts of Al, Si, P and S were on average 6 to 7% larger than all-electron PySCF's, by up to 0.6 eV, and some metals' were off by as large a share or more. A small shift whose initial- and final-state parts nearly cancel can be off by a larger one. A member with unlike atoms of an element gives the sort that its note names. Unless the quantity names an element, that atom can be of another element from one member to the next, as the one that binds comes first. Outside metals each face has its own zero, its vacuum level, so a change of binding energy between faces includes that of their potentials, and spectra wouldn't show it as it stands. Members can differ in their site and coverage, and their own records have the known errors."], "members": [{"member": "BuNH2", "note": "2p3/2 of surface Co bonded to 9 Co, and to N of the species; its own record has a doubt; its sort is unchecked against measurements", "r²SCAN": -0.08, "RPBE": -0.11, "PBEsol": -0.11}, {"member": "BuOH", "note": "2p3/2 of surface Co bonded to 9 Co, and to O of the species; its own record has a doubt; its sort is unchecked against measurements", "r²SCAN": -0.11, "RPBE": -0.15, "PBEsol": -0.14}, {"member": "BuSH", "note": "2p3/2 of surface Co bonded to 9 Co, and to S of the species; its own record has a doubt; its sort is unchecked against measurements", "r²SCAN": -0.1, "RPBE": -0.13, "PBEsol": -0.14}], "agreement": {"margin": 0.1, "all methods": {"on_each_member's_sign": {"agree": 1, "disagree": 0, "too_close_to_tell": 2}, "on_each_pair's_order": {"agree": 0, "disagree": 0, "too_close_to_tell": 3}}, "RPBE against r²SCAN": {"on_each_member's_sign": {"agree": 1, "disagree": 0, "too_close_to_tell": 2}, "on_each_pair's_order": {"agree": 0, "disagree": 0, "too_close_to_tell": 3}, "mean_difference": -0.0333, "mean_absolute_difference_as_percent_of_the_mean_size": null, "mean_absolute_difference_in_changes_between_members_as_percent_of_their_mean_size": null}, "PBEsol against r²SCAN": {"on_each_member's_sign": {"agree": 1, "disagree": 0, "too_close_to_tell": 2}, "on_each_pair's_order": {"agree": 0, "disagree": 0, "too_close_to_tell": 3}, "mean_difference": -0.0333, "mean_absolute_difference_as_percent_of_the_mean_size": null, "mean_absolute_difference_in_changes_between_members_as_percent_of_their_mean_size": null}}}]}